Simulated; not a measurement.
{"formula": "Na2ZnSn2S6", "space_group": "Fdd2", "property": "large polarons", "method": {"name": "r²SCAN+rVV10, by Fröhlich's model and Feynman's solution of it, from the band masses, the Born charges and the vibrations at Γ, with the response to a field in r²SCAN", "program": "dft", "known_error": "In our tests on six simple semiconductors and halides, the electrons' coupling lay within 20% of the value that follows from measurements in five (listed by Devreese, arXiv:cond-mat/0004497) and was half of it in CuCl (whose measured phonon we took from memory), and holes, edges of d or f bands and compounds of Pb, Bi or Po weren't tested."}, "notes": ["Spin–orbit coupling is left out. Where an edge is made of the levels of Sn, other than s levels, it can change that carrier's mass severalfold, and the other values change with the mass.", "Masses are in electron masses, at the polar phonons' energy from each band edge, and α is the Fröhlich coupling. The model leaves out short-range forces, which can trap a carrier whatever its α.", "The remaining notes are on the crystal's structure and ground state.", "The gap in r²SCAN+rVV10 is typically 20 to 30% too narrow, by our tests."], "structure": {"cell": {"a": 13.008, "b": 23.448, "c": 7.241}, "sites": [["Na", "16b", 0.0785, 0.2005, 0], ["Zn", "8a", 0, 0, 0.2376], ["Sn", "16b", 0.1225, 0.1111, 0.5143], ["S", "16b", 0.0372, 0.4208, 0.5545], ["S", "16b", 0.0547, 0.3629, 0.0762], ["S", "16b", 0.1044, 0.2648, 0.6724]], "relaxed_in": "r²SCAN+rVV10", "starting_structure": "a measured one from the Crystallography Open Database"}, "values": {"electron_frohlich_coupling": 1.26, "electron_polaron_binding_meV": 36, "electron_polaron_mass_m_e": 0.39, "hole_frohlich_coupling": 3.41, "hole_polaron_binding_meV": 100, "hole_polaron_mass_m_e": null, "mean_longitudinal_polar_phonon_meV": 28}, "ground_state": {"method": "r²SCAN+rVV10", "program": "dft", "energy_above_hull_meV_per_atom": 45, "magnetic_order": "none"}, "notes_on_the_results": {"notes": ["ε∞ is 4.56 and ε₀ is 8.31, and 1/ε∞ − 1/ε₀, as a mean over directions, is 0.0981. The longitudinal polar modes that screen most lie between 11 and 48 meV. One mean stands for them only roughly.", "Electrons, at Γ: the conductivity mass is 0.31, and α uses ⟨√m⟩² = 0.31. Summed over the polar modes, α is 1.26, and with a mean phonon of 28 meV the length √(ħ/2mω) is 20.8 Å. The polaron is bound by 36.1 meV, and its mass is 0.39.", "Holes, at Γ: the conductivity mass is 1.8, and α uses ⟨√m⟩² = 2.2. Summed over the polar modes, α is 3.41, and with a mean phonon of 28 meV the length √(ħ/2mω) is 7.8 Å. The polaron is bound by 100 meV, and its mass is 5.9. With the band's anisotropy, the coupling adds to the polaron's mass, to first order, as α = 5.35 would in a round band. By direction and band, the masses run from about 0.35 to 13 or more, so one mass stands for them only roughly. The band is no ellipsoid, and by a rough estimate its warping could change the polaron's mass by over a fifth. So the polaron's mass counts as no value.", "Each band within 0.12 eV of an edge is calculated out to 0.4 Å⁻¹ from it, and interpolated smoothly between the calculated directions. The conductivity mass is from the carriers' mean squared speed in those bands, by Boltzmann's weights. Their kT is set to two fifths of the phonons' energy, so that a parabolic band's current would be carried at that energy.", "For the coupling and the range of masses, a band is taken as a parabola in each direction, which understates α and the polaron's mass where it flattens further out. Where it doesn't reach the phonons' energy, the parabola is fitted where it comes nearest to that, and is rough. In the coupling, a split-off band counts by its Boltzmann factor at 300 K, or is left out if it's over 0.04 eV away and flat in some direction. A polaron's mass is the conductivity mass times the factor that Feynman's whole solution gives for the ellipsoid that best fits its band."]}, "run_times": {"this_property": ["r²SCAN+rVV10 finite-difference Γ-point phonons with their ground state (22 atoms, 32 k-points): 2.9 min on 16 vCPUs (AMD EPYC).", "r²SCAN DFPT permittivity and Born charges with their ground state (22 atoms, 32 k-points, further k-points of its own for the field's response): 45 s on 16 vCPUs (AMD EPYC).", "r²SCAN+rVV10 single point with band energies (22 atoms, 20 k-points, bands at 56 k-points): 35 s on 16 vCPUs (Intel Xeon).", "Together these used 67 vCPU-minutes."]}}